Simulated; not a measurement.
{"formula": "C14H19NO4", "space_group": "P-1", "property": "electric field gradients and quadrupole couplings", "method": {"name": "r²SCAN+rVV10", "program": "dft", "known_error": "In our tests on 74 crystals, 83 quadrupole couplings of various elements lay typically 10% from the measured ones, and within 25% four times in five, though small ones can be far off."}, "notes": ["The gradients are for atoms at rest. Vzz is the tensor's principal value of largest size. A coupling is the size of eQVzz/h, for the isotope's tabulated quadrupole moment Q (Stone, IAEA, INDC(NDS)-0833, 2021). A site's number counts its element's sites in the structure's order.", "Our tests had no ²H, and no ¹⁴N in a molecule. Where water or a CH₃, NH₃ or NH₄ group turns, a measured coupling is an average, and can be far smaller.", "The remaining notes are on the crystal's structure and ground state.", "In a crystal of molecules, the gap in r²SCAN+rVV10 was typically 35 to 45% narrower than by G₀W₀ in our tests."], "caution": "Some of these results are doubtful; see the notes after them.", "structure": {"cell": {"a": 7.693, "b": 7.946, "c": 10.916, "alpha": 88.34, "beta": 72.6, "gamma": 84.91}, "sites": [["C", "2i", 0.0523, 0.3947, 0.2635], ["C", "2i", 0.0689, 0.6085, 0.8196], ["C", "2i", 0.1317, 0.7687, 0.2233], ["C", "2i", 0.1304, 0.9288, 0.17], ["C", "2i", 0.2288, 0.6299, 0.1502], ["C", "2i", 0.2292, 0.9547, 0.0416], ["C", "2i", 0.2388, 0.4565, 0.2118], ["C", "2i", 0.2913, 0.3133, 0.4081], ["C", "2i", 0.2981, 0.0128, 0.4137], ["C", "2i", 0.3197, 0.657, 0.0216], ["C", "2i", 0.3237, 0.8176, 0.9665], ["C", "2i", 0.3323, 0.1451, 0.87], ["C", "2i", 0.3389, 0.4578, 0.3137], ["C", "2i", 0.3645, 0.325, 0.5218], ["H", "2i", -0.0096, 0.5944, 0.9198], ["H", "2i", 0.0577, 0.0364, 0.2276], ["H", "2i", 0.059, 0.7515, 0.3241], ["H", "2i", 0.134, 0.7268, 0.8078], ["H", "2i", 0.15, 0.0123, 0.4526], ["H", "2i", 0.1784, 0.5062, 0.7945], ["H", "2i", 0.2824, 0.0789, 0.8022], ["H", "2i", 0.299, 0.5744, 0.3692], ["H", "2i", 0.3136, 0.3669, 0.1356], ["H", "2i", 0.3063, 0.2337, 0.5959], ["H", "2i", 0.3492, 0.9064, 0.3489], ["H", "2i", 0.3164, 0.2807, 0.8543], ["H", "2i", 0.3282, 0.4516, 0.5622], ["H", "2i", 0.3583, 0.9992, 0.4925], ["H", "2i", 0.3907, 0.5503, 0.9621], ["H", "2i", 0.4014, 0.8336, 0.8668], ["H", "2i", 0.4766, 0.1048, 0.8562], ["H", "2i", 0.4868, 0.45, 0.2683], ["H", "2i", 0.5129, 0.3006, 0.4892], ["O", "2i", 0.0952, 0.3267, 0.4668], ["O", "2i", 0.1637, 0.7207, 0.5716], ["O", "2i", 0.2263, 0.1167, 0.9987], ["O", "2i", 0.348, 0.1616, 0.3395], ["N", "2i", 0.0108, 0.6654, 0.6212]], "relaxed_in": "r²SCAN+rVV10", "starting_structure": "a measured one from the Crystallography Open Database"}, "values": {"sites": {"C1": {"Vzz_1e21_V_per_m2": -1.69, "asymmetry": 0.64}, "C2": {"Vzz_1e21_V_per_m2": 1.08, "asymmetry": 0.62}, "C3": {"Vzz_1e21_V_per_m2": 3.02, "asymmetry": 0.03}, "C4": {"Vzz_1e21_V_per_m2": 2.18, "asymmetry": 0.32}, "C5": {"Vzz_1e21_V_per_m2": 1.97, "asymmetry": 0.76}, "C6": {"Vzz_1e21_V_per_m2": -3.56, "asymmetry": 0.12}, "C7": {"Vzz_1e21_V_per_m2": -0.9, "asymmetry": 0.85}, "C8": {"Vzz_1e21_V_per_m2": -3.89, "asymmetry": 0.89}, "C9": {"Vzz_1e21_V_per_m2": 4.28, "asymmetry": 0.04}, "C10": {"Vzz_1e21_V_per_m2": 2.67, "asymmetry": 0.22}, "C11": {"Vzz_1e21_V_per_m2": 1.98, "asymmetry": 0.21}, "C12": {"Vzz_1e21_V_per_m2": 4.29, "asymmetry": 0.06}, "C13": {"Vzz_1e21_V_per_m2": -0.94, "asymmetry": 0.54}, "C14": {"Vzz_1e21_V_per_m2": 0.97, "asymmetry": 0.37}, "H1": {"Vzz_1e21_V_per_m2": 2.84, "asymmetry": 0.05, "isotope": "2H", "quadrupole_coupling_size_MHz": 0.196, "highest_NQR_line_MHz": 0.149}, "H2": {"Vzz_1e21_V_per_m2": 2.89, "asymmetry": 0.07, "isotope": "2H", "quadrupole_coupling_size_MHz": 0.2, "highest_NQR_line_MHz": 0.153}, "H3": {"Vzz_1e21_V_per_m2": 2.75, "asymmetry": 0.07, "isotope": "2H", "quadrupole_coupling_size_MHz": 0.19, "highest_NQR_line_MHz": 0.146}, "H4": {"Vzz_1e21_V_per_m2": 2.8, "asymmetry": 0.05, "isotope": "2H", "quadrupole_coupling_size_MHz": 0.194, "highest_NQR_line_MHz": 0.147}, "H5": {"Vzz_1e21_V_per_m2": 2.76, "asymmetry": 0.06, "isotope": "2H", "quadrupole_coupling_size_MHz": 0.191, "highest_NQR_line_MHz": 0.146}, "H6": {"Vzz_1e21_V_per_m2": 2.81, "asymmetry": 0.03, "isotope": "2H", "quadrupole_coupling_size_MHz": 0.194, "highest_NQR_line_MHz": 0.147}, "H7": {"Vzz_1e21_V_per_m2": 2.68, "asymmetry": 0.09, "isotope": "2H", "quadrupole_coupling_size_MHz": 0.185, "highest_NQR_line_MHz": 0.143}, "H8": {"Vzz_1e21_V_per_m2": 2.63, "asymmetry": 0.04, "isotope": "2H", "quadrupole_coupling_size_MHz": 0.182, "highest_NQR_line_MHz": 0.138}, "H9": {"Vzz_1e21_V_per_m2": 2.59, "asymmetry": 0.01, "isotope": "2H", "quadrupole_coupling_size_MHz": 0.179, "highest_NQR_line_MHz": 0.135}, "H10": {"Vzz_1e21_V_per_m2": 2.83, "asymmetry": 0.03, "isotope": "2H", "quadrupole_coupling_size_MHz": 0.196, "highest_NQR_line_MHz": 0.148}, "H11": {"Vzz_1e21_V_per_m2": 2.84, "asymmetry": 0.08, "isotope": "2H", "quadrupole_coupling_size_MHz": 0.196, "highest_NQR_line_MHz": 0.151}, "H12": {"Vzz_1e21_V_per_m2": 2.83, "asymmetry": 0.09, "isotope": "2H", "quadrupole_coupling_size_MHz": 0.195, "highest_NQR_line_MHz": 0.151}, "H13": {"Vzz_1e21_V_per_m2": 2.74, "asymmetry": 0.03, "isotope": "2H", "quadrupole_coupling_size_MHz": 0.189, "highest_NQR_line_MHz": 0.143}, "H14": {"Vzz_1e21_V_per_m2": 2.75, "asymmetry": 0.07, "isotope": "2H", "quadrupole_coupling_size_MHz": 0.19, "highest_NQR_line_MHz": 0.146}, "H15": {"Vzz_1e21_V_per_m2": 2.87, "asymmetry": 0.07, "isotope": "2H", "quadrupole_coupling_size_MHz": 0.199, "highest_NQR_line_MHz": 0.152}, "H16": {"Vzz_1e21_V_per_m2": 2.81, "asymmetry": 0.1, "isotope": "2H", "quadrupole_coupling_size_MHz": 0.194, "highest_NQR_line_MHz": 0.15}, "H17": {"Vzz_1e21_V_per_m2": 2.65, "asymmetry": 0.09, "isotope": "2H", "quadrupole_coupling_size_MHz": 0.183, "highest_NQR_line_MHz": 0.141}, "H18": {"Vzz_1e21_V_per_m2": 2.77, "asymmetry": 0.03, "isotope": "2H", "quadrupole_coupling_size_MHz": 0.192, "highest_NQR_line_MHz": 0.145}, "H19": {"Vzz_1e21_V_per_m2": 2.72, "asymmetry": 0.03, "isotope": "2H", "quadrupole_coupling_size_MHz": 0.188, "highest_NQR_line_MHz": 0.142}, "O1": {"Vzz_1e21_V_per_m2": 22.4, "asymmetry": 0.9, "isotope": "17O", "quadrupole_coupling_size_MHz": 13.9, "highest_NQR_line_MHz": 3.73}, "O2": {"Vzz_1e21_V_per_m2": 23.3, "asymmetry": 0.34, "isotope": "17O", "quadrupole_coupling_size_MHz": 14.4, "highest_NQR_line_MHz": 4.24}, "O3": {"Vzz_1e21_V_per_m2": 17.4, "asymmetry": 0.72, "isotope": "17O", "quadrupole_coupling_size_MHz": 10.8, "highest_NQR_line_MHz": 2.98}, "O4": {"Vzz_1e21_V_per_m2": 17.9, "asymmetry": 0.97, "isotope": "17O", "quadrupole_coupling_size_MHz": 11.1, "highest_NQR_line_MHz": 2.94}, "N": {"Vzz_1e21_V_per_m2": 6.66, "asymmetry": 0.82, "Vzz_axis": "at 53° to its shortest bond (to O)", "isotope": "14N", "quadrupole_coupling_size_MHz": 3.29, "highest_NQR_line_MHz": 3.14}}}, "ground_state": {"method": "r²SCAN+rVV10", "program": "dft", "energy_above_hull_meV_per_atom": 262, "magnetic_order": "none"}, "notes_on_the_results": {"notes": ["By Löwdin's projections, N's p orbital along the axis of Vzz holds 0.96 electrons, and the two across it 1.22 each on average. These counts move charge from anions to cations, so they compare only between sites with like neighbours, and to about 0.03 electron. In our tests such counts followed large changes of a gradient, but not always those of about 10%.", "Where the asymmetry is near 1, Vzz's sign and axis say little.", "The remaining notes are on the crystal's structure and ground state.", "Its volume ends 5% smaller than in the measured structure from which it began. The calculation leaves out thermal and zero-point expansion."]}, "run_times": {"this_property": ["r²SCAN+rVV10 single point with electric field gradients (76 atoms, 72 k-points): 26 s on 16 vCPUs (AMD EPYC).", "r²SCAN+rVV10 single point (76 atoms, 72 k-points): 59 s on 16 vCPUs (AMD EPYC).", "Together these used 23 vCPU-minutes."]}}